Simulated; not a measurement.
{"formula": "Zn4SeS3", "space_group": "P-43m", "property": "a dopant's or impurity's charge states, levels and formation energy", "of": {"defect": "P on Zn's site"}, "series": ["Guests on Zn's site in Zn4SeS3 (P-43m)", "P on Zn's site in different crystals"], "results": {"r²SCAN": {"method": {"name": "r²SCAN supercell at one k-point, searched from several starting structures in PBEsol, corrected for its size, and set against HSE06's band edges, with the energies of the states that are stable or nearly so from a larger supercell of 96 atoms", "program": "VASP 6.6.1 for the supercells and the alignment of the band edges, and our DFT code for the host's permittivities, gap in HSE06 and competing phases, with our own scripts for the search, the relaxations and the size correction", "known_error": "As it's run here, against 16 measured levels of s and p elements on a site (12 in Si or Ge), this method was 0.09 eV off on average, or 7% of the gap (34% at worst), where guessing mid-gap is 31% off. That passed our mark. It gave no value for 2 more. The tests of the method as it's run here weren't blind: the calculation, and our rules for which values count, were refined after results on those cases had been seen, though nothing was fitted to them. Formation energies were checked only for 8 interstitial 3d metals in Si, and were 0.43 eV (16%) from measured ones on average, and mostly too low.", "formation_energies": "They are VASP's, all shifted by under 0.01 eV, which is our DFT code's difference from it on single points at a charge of +1, each with its own elements. That is because VASP's PAW files here are lighter."}, "values": {"host_band_gap_in_HSE06_eV": 3.03, "stable_charges": null, "transition_levels": [{"charges": "+3/+1", "above_valence_band_eV": 0.63, "below_conduction_band_eV": 2.41}, {"charges": "+1/0", "above_valence_band_eV": 1.72, "below_conduction_band_eV": 1.31}, {"charges": "0/-1", "above_valence_band_eV": 2.4, "below_conduction_band_eV": 0.64}, {"charges": "-1/-2", "above_valence_band_eV": null, "below_conduction_band_eV": null}], "formation_energy_with_fermi_level_at_valence_band_top_eV": {"+3": -0.33, "+2": 0.31, "+1": 0.92, "0": 2.64, "-1": 5.04, "-2": null, "-3": 11.09}, "formation_energy_with_fermi_level_in_mid_gap_eV": 2.44, "growth_for_these_energies": {"favours_the_defect": "most", "chemical_potentials_from_elements_at_0_K_eV": {"P": 0.0, "Zn": -1.5}, "in_equilibrium_with": ["the phases into which the crystal would decompose, in its place", "solid PSe from the Materials Project", "solid ZnSe from the Materials Project"]}, "unpaired_electrons": {"+3": 0, "+1": 0, "0": 1, "-1": 0, "-2": 1}}, "bader_charges": {"method": "Bader's partition of r²SCAN's density in our DFT code, on VASP's structures and spins, in units of e. They are usually much smaller than formal charges.", "by_the_cell's_charge": {"+3": {"guest": 1.15, "atom_that_it_replaces": 0.93, "nearest_neighbours": [{"element": "Se", "count": 1, "mean_charge": -0.44, "in_the_perfect_crystal": -0.84}, {"element": "S", "count": 3, "mean_charge": -0.71, "in_the_perfect_crystal": -0.97}]}, "+1": {"guest": 0.66, "atom_that_it_replaces": 0.93, "nearest_neighbours": [{"element": "Se", "count": 1, "mean_charge": -0.59, "in_the_perfect_crystal": -0.84}, {"element": "S", "count": 3, "mean_charge": -0.81, "in_the_perfect_crystal": -0.97}]}, "0": {"guest": 0.46, "atom_that_it_replaces": 0.93, "nearest_neighbours": [{"element": "Se", "count": 1, "mean_charge": -0.74, "in_the_perfect_crystal": -0.84}, {"element": "S", "count": 3, "mean_charge": -0.85, "in_the_perfect_crystal": -0.97}]}, "−1": {"guest": 0.19, "atom_that_it_replaces": 0.93, "nearest_neighbours": [{"element": "Zn", "count": 1, "mean_charge": 0.89, "in_the_perfect_crystal": 0.94}, {"element": "S", "count": 3, "mean_charge": -0.88, "in_the_perfect_crystal": -0.97}]}, "−2": {"guest": 0.04, "atom_that_it_replaces": 0.93, "nearest_neighbours": [{"element": "Zn", "count": 1, "mean_charge": 0.78, "in_the_perfect_crystal": 0.94}, {"element": "S", "count": 1, "mean_charge": -0.96, "in_the_perfect_crystal": -0.97}]}}}, "second_code": {"method": "Our DFT code repeated the stable states in r²SCAN as single points on VASP's structures and spins, with its own PAW files and its own energies of the elements. It then searched each for a lower electronic state, with the spin free and the atoms held. The structures, the band edges, any change in a larger supercell and any hydrogen-like estimate are taken from the first calculation, so those aren't checked.", "levels_above_valence_band": {"(+3/+1)": {"VASP_eV": 0.63, "dft_eV": 0.62, "difference_as_percent_of_the_gap": -0.1}, "(+1/0)": {"VASP_eV": 1.72, "dft_eV": 1.74, "difference_as_percent_of_the_gap": 0.5}, "(0/−1)": {"VASP_eV": 2.4, "dft_eV": 2.39, "difference_as_percent_of_the_gap": -0.1}}, "formation_energy_from_the_elements_in_mid_gap": {"VASP_eV": 3.94, "dft_eV": 3.94, "difference_as_percent": 0.0}, "search_by_charge": {"+3": "It found no state more than 0.05 eV lower.", "+1": "It found no state more than 0.05 eV lower.", "0": "It found no state more than 0.05 eV lower.", "−1": "It found no state more than 0.05 eV lower.", "−2": "It found no state more than 0.05 eV lower."}}, "g0w0": {"method": "Our DFT code ran G₀W₀ from r²SCAN, without spin–orbit coupling, on the host's own cell, with a k-mesh of 3×3×3, and on the defect's closed shells, with the supercell's 48 sites and one k-point. A closed shell's quasiparticle gives the level with the atoms held, and our own code corrects that for the cell's size, taking its charge as a point. VASP's energy of the relaxation that follows is added where an electron leaves, and subtracted where one arrives. A level that takes several electrons at once is the mean of its steps. These levels weren't converged in the cell's size or checked against measurements, and a d or f level can depend strongly on the functional from which G₀W₀ starts.", "host's_gap_eV": 3.4, "levels": {"(+3/+1)": {"r²SCAN's_level_as_percent_of_HSE06's_gap": 21, "G₀W₀'s_level_above_its_valence_band_eV": 0.87, "as_percent_of_its_gap": 26, "steps": [{"from_charge": 3, "to_charge": 2, "G₀W₀'s_level_with_the_atoms_held_eV": 1.81, "r²SCAN's_relaxation_energy_eV": 0.88, "change_in_a_larger_supercell_eV": 0.03}, {"from_charge": 1, "to_charge": 2, "G₀W₀'s_level_with_the_atoms_held_eV": 0.23, "r²SCAN's_relaxation_energy_eV": 0.57, "change_in_a_larger_supercell_eV": -0.02}]}, "(+1/0)": {"r²SCAN's_level_as_percent_of_HSE06's_gap": 57, "G₀W₀'s_level_above_its_valence_band_eV": 2.06, "as_percent_of_its_gap": 60, "steps": [{"from_charge": 1, "to_charge": 0, "G₀W₀'s_level_with_the_atoms_held_eV": 3.07, "r²SCAN's_relaxation_energy_eV": 1.02, "change_in_a_larger_supercell_eV": 0.01}]}, "(0/−1)": {"r²SCAN's_level_as_percent_of_HSE06's_gap": 79, "G₀W₀'s_level_above_its_valence_band_eV": 2.58, "as_percent_of_its_gap": 76, "steps": [{"from_charge": -1, "to_charge": 0, "G₀W₀'s_level_with_the_atoms_held_eV": 1.83, "r²SCAN's_relaxation_energy_eV": 0.69, "change_in_a_larger_supercell_eV": 0.06}]}}}}, "HSE06": {"method": {"name": "HSE06 supercell at one k-point, with the atoms relaxed from where r²SCAN left them after a search in PBEsol, and corrected for its size, with r²SCAN's changes of energy in a larger supercell of 96 atoms", "program": "Our DFT code, after the semilocal runs in VASP 6.6.1, with our own scripts for the search, the relaxations and the size correction", "known_error": "As it's run here, against 18 measured levels of s and p elements on a site (13 in Si or Ge), this method was 0.08 eV off on average, or 9% of the gap (36% at worst), and mostly too high, where guessing mid-gap is 32% off. That passed our mark. The tests of the method as it's run here weren't blind: the calculation, and our rules for which values count, were refined after results on those cases had been seen, though nothing was fitted to them."}, "values": {"host_band_gap_eV": 3.03, "stable_charges": null, "transition_levels": [{"charges": "+3/+1", "above_valence_band_eV": 0.73, "below_conduction_band_eV": 2.3}, {"charges": "+1/0", "above_valence_band_eV": 1.79, "below_conduction_band_eV": 1.24}, {"charges": "0/-1", "above_valence_band_eV": 2.38, "below_conduction_band_eV": 0.66}, {"charges": "-1/-2", "above_valence_band_eV": null, "below_conduction_band_eV": null}], "capture_of_a_carrier": {"charge_before": 0, "captures": "hole", "zero_phonon_line_eV": 1.79, "relaxation_energy_eV": 0.86, "mean_phonon_energy_meV": 19, "huang_rhys_factor": 45.4, "classical_barrier_to_nonradiative_capture_eV": 0.26, "emission_peak_if_radiative_eV": 0.93, "emission_width_at_300_K_eV": 0.51}}}, "DD-RSH-CAM": {"method": {"name": "DD-RSH-CAM supercell at one k-point, with the atoms relaxed from where r²SCAN left them after a search in PBEsol, and corrected for its size, with r²SCAN's changes of energy in a larger supercell of 96 atoms", "program": "Our DFT code, after the semilocal runs in VASP 6.6.1, with our own scripts for the search, the relaxations and the size correction", "known_error": "As it's run here, against 16 measured levels of s and p elements on a site (13 in Si or Ge), this method was 0.10 eV off on average, or 10% of the gap (42% at worst), and mostly too high, where guessing mid-gap is 31% off. That passed our mark. It gave no value for 2 more. The tests of the method as it's run here weren't blind: the calculation, and our rules for which values count, were refined after results on those cases had been seen, though nothing was fitted to them."}, "values": {"host_band_gap_eV": 3.71, "stable_charges": null, "transition_levels": [{"charges": "+3/+1", "above_valence_band_eV": 1.14, "below_conduction_band_eV": 2.57}, {"charges": "+1/0", "above_valence_band_eV": 2.19, "below_conduction_band_eV": 1.52}, {"charges": "0/-1", "above_valence_band_eV": 2.82, "below_conduction_band_eV": 0.88}, {"charges": "-1/-2", "above_valence_band_eV": null, "below_conduction_band_eV": null}], "capture_of_a_carrier": {"charge_before": 0, "captures": "hole", "zero_phonon_line_eV": 2.19, "relaxation_energy_eV": 0.89, "mean_phonon_energy_meV": 20, "huang_rhys_factor": 45.7, "classical_barrier_to_nonradiative_capture_eV": 0.47, "emission_peak_if_radiative_eV": 1.29, "emission_width_at_300_K_eV": 0.52}}}}, "formation_energy_from_the_elements_in_mid_gap": {"about": "The guest comes from its element at 0 K, and any atom that it replaces returns to its own, so no compound limits their chemical potentials. The Fermi level is in the middle of HSE06's gap, and each method has its own lowest charge there. The elements have r²SCAN's structures and magnetic orders in each method, but for weak moments and moves worth under 0.05 eV, and any change that r²SCAN found in a larger supercell is added in each. Unless it's noted otherwise, the r²SCAN and rev-vdW-DF2 values are VASP's, shifted by our DFT code's difference from it on single points in r²SCAN. The HSE06 value comes from the same code and supercells as its levels, with no dispersion forces. The rev-vdW-DF2 value comes from single points in VASP on r²SCAN's structures and spins, at each charge within 0.5 eV of the lowest in r²SCAN. HSE06's and rev-vdW-DF2's formation energies haven't been checked against measurements.", "r²SCAN": {"program": "VASP, shifted towards our DFT code", "charge": 1, "energy_eV": 3.94}, "HSE06": {"no_value": "It isn't settled in this method."}, "rev-vdW-DF2": {"program": "VASP, shifted towards our DFT code", "charge": 1, "energy_eV": 3.38}, "agreement": {"on_the_sign": "they agree", "spread_eV": 0.56, "spread_as_percent_of_the_mean_size": 15}}, "explaining_quantities": {"about": "These are for the first supercell, and the charges that came out stable, except those whose energy is only an estimate. Each functional relaxes from the last one's structure, and stops once it's predicted to gain under 8 meV more (16 in r²SCAN, after its first step), so distances may be a few hundredths of an Å off its own minimum, or still the last one's. One k-point can split bonds that should be equal, by as much as 6% for a soft centre in a narrow gap, and so a splitting of that size doesn't show a real distortion. A guest's move off its site may be false too. Orbitals are Kohn–Sham ones at the supercell's one k-point, which misses the band edges, and count from that functional's own valence-band top with no correction for the cell's charge, so they aren't transition levels. The nearest atoms needn't all be bonded.", "host_band_edges_on_r²SCAN's_structure_with_the_mean_potentials_aligned": {"r²SCAN": {"valence_band_top_eV": 0.0, "conduction_band_bottom_eV": 2.4}, "HSE06": {"valence_band_top_eV": -0.42, "conduction_band_bottom_eV": 2.62}}, "host_static_permittivity_in_r²SCAN_principal_values": [8.8, 8.8, 8.8], "r²SCAN": {"moments_and_shares": "within VASP's atomic spheres", "nearest_atoms_of_the_replaced_atom_Å": {"S": [2.34, 2.34, 2.34], "Se": [2.42]}, "by_charge": {"+3": {"is_settled": false, "nearest_atoms_Å": {"S": [2.09, 2.09, 2.1], "Se": [2.26]}, "guest_off_its_site_Å": 0.03, "largest_move_of_a_host_atom_Å": 0.27, "the_cell's_moment_μB": 0, "highest_filled_orbital": {"eV": -0.62, "percent_on_the_guest": 0}, "lowest_empty_orbital": {"eV": 1.64, "percent_on_the_guest": 27}}, "+1": {"is_settled": false, "no_atom_moved_in_this_functional": true, "nearest_atoms_Å": {"Se": [2.39], "S": [2.42, 2.42, 2.47]}, "guest_off_its_site_Å": 0.13, "largest_move_of_a_host_atom_Å": 0.17, "the_cell's_moment_μB": 0, "highest_filled_orbital": {"eV": 0.36, "percent_on_the_guest": 17}, "lowest_empty_orbital": {"eV": 2.28, "percent_on_the_guest": 40}}, "0": {"is_settled": false, "no_atom_moved_in_this_functional": true, "nearest_atoms_Å": {"S": [2.36, 2.38, 2.46], "Se": [2.91]}, "guest_off_its_site_Å": 0.66, "largest_move_of_a_host_atom_Å": 0.21, "the_cell's_moment_μB": 1, "moment_on_the_guest_μB": 0.3, "highest_filled_orbital": {"eV": 1.01, "percent_on_the_guest": 39}, "lowest_empty_orbital": {"eV": 2.08, "percent_on_the_guest": 46}}, "-1": {"is_settled": false, "nearest_atoms_Å": {"S": [2.42, 2.43, 2.49], "Zn": [2.49]}, "guest_off_its_site_Å": 0.78, "largest_move_of_a_host_atom_Å": 0.66, "the_cell's_moment_μB": 0, "highest_filled_orbital": {"eV": 1.3, "percent_on_the_guest": 35}, "lowest_empty_orbital": {"eV": 2.86, "percent_on_the_guest": 40}}, "-2": {"is_settled": false, "nearest_atoms_Å": {"S": [2.12, 3.08, 3.08], "Zn": [2.3]}, "guest_off_its_site_Å": 1.44, "largest_move_of_a_host_atom_Å": 1.03, "the_cell's_moment_μB": 1, "moment_on_the_guest_μB": 0.34, "highest_filled_orbital": {"eV": 1.47, "percent_on_the_guest": 33}, "lowest_empty_orbital": {"eV": 2.79, "percent_on_the_guest": 53}}}}, "HSE06": {"moments_and_shares": "Hirshfeld's and Voronoi's, in our DFT code", "nearest_atoms_of_the_replaced_atom_Å": {"S": [2.34, 2.34, 2.34], "Se": [2.42]}, "by_charge": {"+3": {"is_settled": false, "nearest_atoms_Å": {"S": [2.08, 2.08, 2.09], "Se": [2.24]}, "guest_off_its_site_Å": 0.04, "largest_move_of_a_host_atom_Å": 0.29, "the_cell's_moment_μB": 0, "highest_filled_orbital": {"eV": -0.65, "percent_on_the_guest": 0}, "lowest_empty_orbital": {"eV": 2.46, "percent_on_the_guest": 18}}, "+1": {"is_settled": false, "nearest_atoms_Å": {"Se": [2.35], "S": [2.38, 2.39, 2.46]}, "guest_off_its_site_Å": 0.2, "largest_move_of_a_host_atom_Å": 0.27, "the_cell's_moment_μB": 0, "highest_filled_orbital": {"eV": 0.55, "percent_on_the_guest": 17}, "lowest_empty_orbital": {"eV": 3.03, "percent_on_the_guest": 36}}, "0": {"is_settled": false, "nearest_atoms_Å": {"S": [2.34, 2.36, 2.44], "Se": [2.9]}, "guest_off_its_site_Å": 0.66, "largest_move_of_a_host_atom_Å": 0.19, "the_cell's_moment_μB": 1, "moment_on_the_guest_μB": 0.52, "highest_filled_orbital": {"eV": 1.11, "percent_on_the_guest": 38}, "lowest_empty_orbital": {"eV": 2.67, "percent_on_the_guest": 46}}, "-1": {"is_settled": false, "nearest_atoms_Å": {"S": [2.39, 2.4, 2.49], "Zn": [2.52]}, "guest_off_its_site_Å": 0.76, "largest_move_of_a_host_atom_Å": 0.65, "the_cell's_moment_μB": 0, "highest_filled_orbital": {"eV": 1.44, "percent_on_the_guest": 35}, "lowest_empty_orbital": {"eV": 3.64, "percent_on_the_guest": 37}}, "-2": {"is_settled": false, "nearest_atoms_Å": {"S": [2.12, 3.05, 3.05], "Zn": [2.31]}, "guest_off_its_site_Å": 1.45, "largest_move_of_a_host_atom_Å": 1.04, "the_cell's_moment_μB": 1, "moment_on_the_guest_μB": 0.64, "highest_filled_orbital": {"eV": 1.59, "percent_on_the_guest": 36}, "lowest_empty_orbital": {"eV": 3.44, "percent_on_the_guest": 55}}}}, "DD-RSH-CAM": {"moments_and_shares": "Hirshfeld's and Voronoi's, in our DFT code", "nearest_atoms_of_the_replaced_atom_Å": {"S": [2.34, 2.34, 2.34], "Se": [2.42]}, "by_charge": {"+3": {"is_settled": false, "nearest_atoms_Å": {"S": [2.07, 2.07, 2.07], "Se": [2.23]}, "guest_off_its_site_Å": 0.03, "largest_move_of_a_host_atom_Å": 0.29, "the_cell's_moment_μB": 0, "highest_filled_orbital": {"eV": -0.64, "percent_on_the_guest": 0}, "lowest_empty_orbital": {"eV": 3.08, "percent_on_the_guest": 18}}, "+1": {"is_settled": false, "nearest_atoms_Å": {"Se": [2.34], "S": [2.36, 2.37, 2.43]}, "guest_off_its_site_Å": 0.23, "largest_move_of_a_host_atom_Å": 0.32, "the_cell's_moment_μB": 0, "highest_filled_orbital": {"eV": 0.7, "percent_on_the_guest": 18}, "lowest_empty_orbital": {"eV": 3.63, "percent_on_the_guest": 34}}, "0": {"is_settled": false, "nearest_atoms_Å": {"S": [2.32, 2.34, 2.43], "Se": [2.89]}, "guest_off_its_site_Å": 0.71, "largest_move_of_a_host_atom_Å": 0.24, "the_cell's_moment_μB": 1, "moment_on_the_guest_μB": 0.51, "highest_filled_orbital": {"eV": 1.24, "percent_on_the_guest": 37}, "lowest_empty_orbital": {"eV": 3.29, "percent_on_the_guest": 44}}, "-1": {"is_settled": false, "nearest_atoms_Å": {"S": [2.37, 2.38, 2.51], "Zn": [2.58]}, "guest_off_its_site_Å": 0.76, "largest_move_of_a_host_atom_Å": 0.57, "the_cell's_moment_μB": 0, "highest_filled_orbital": {"eV": 1.68, "percent_on_the_guest": 38}, "lowest_empty_orbital": {"eV": 4.37, "percent_on_the_guest": 36}}, "-2": {"is_settled": false, "nearest_atoms_Å": {"S": [2.12, 3.01, 3.02], "Zn": [2.34]}, "guest_off_its_site_Å": 1.43, "largest_move_of_a_host_atom_Å": 1.04, "the_cell's_moment_μB": 1, "moment_on_the_guest_μB": 0.64, "highest_filled_orbital": {"eV": 1.82, "percent_on_the_guest": 37}, "lowest_empty_orbital": {"eV": 4.13, "percent_on_the_guest": 54}}}}}, "structure": {"host": {"relaxed_in": "r²SCAN", "relaxed_by": "our DFT code", "cell": {"a": 5.459}, "sites": [["Zn", "4e", 0.2564, 0.2564, 0.2564], ["Se", "1a", 0, 0, 0], ["S", "3c", 0, 0.5, 0.5]], "starting_structure": "an ordered model of a disordered alloy, made by putting other elements into a structure from the Materials Project or the Crystallography Open Database and relaxing it with the learned potential PET-OMat"}, "defect_in_r²SCAN": {"supercell_vectors_Å": [[-5.459, -5.459, 5.459], [-5.459, 5.459, 5.459], [-5.459, 0.0, -10.918]], "the_16_nearest_atoms_from_the_guest_by_charge_Å": {"+3, not settled": [["S", 1.21, 1.19, -1.23], ["S", -1.23, 1.2, 1.21], ["S", 1.21, -1.22, 1.2], ["Se", -1.3, -1.3, -1.31], ["Zn", 0.15, 2.72, 2.71], ["Zn", 2.73, 2.72, 0.15], ["Zn", 2.75, 0.15, 2.73], ["Zn", -0.13, 2.71, -2.86], ["Zn", -2.86, 2.72, -0.15], ["Zn", 2.75, -2.84, -0.1], ["Zn", -0.1, -2.85, 2.74], ["Zn", -2.88, -0.13, 2.74], ["Zn", 2.73, -0.12, -2.89], ["Zn", -2.85, -2.82, 0.08], ["Zn", 0.07, -2.82, -2.86], ["Zn", -2.84, 0.12, -2.85]], "+1, not settled": [["Se", -1.39, -1.37, -1.38], ["S", -1.6, 1.29, 1.27], ["S", 1.27, 1.31, -1.6], ["S", 1.3, -1.63, 1.31], ["Zn", 2.58, 2.58, -0.07], ["Zn", -0.08, 2.58, 2.59], ["Zn", 2.59, -0.09, 2.59], ["Zn", 2.61, -0.11, -2.92], ["Zn", -2.92, -0.12, 2.62], ["Zn", -0.14, 2.63, -2.95], ["Zn", -2.95, 2.62, -0.13], ["Zn", 2.63, -2.95, -0.09], ["Zn", -0.09, -2.95, 2.65], ["Zn", -0.02, -2.87, -2.87], ["Zn", -2.88, -2.87, -0.01], ["Zn", -2.89, -0.01, -2.89]], "0, not settled": [["S", -1.88, 1.03, 1.0], ["S", 0.99, 1.05, -1.9], ["S", 1.03, -1.96, 1.06], ["Se", -1.68, -1.69, -1.67], ["Zn", 2.29, 2.29, -0.36], ["Zn", 2.28, -0.4, 2.29], ["Zn", -0.37, 2.29, 2.31], ["S", 3.67, 0.94, 0.97], ["S", 0.94, 3.67, 0.96], ["S", 0.94, 0.93, 3.69], ["Zn", 2.28, -0.42, -3.21], ["Zn", -3.22, -0.43, 2.3], ["Zn", -3.26, 2.3, -0.42], ["Zn", 2.31, -3.26, -0.39], ["Zn", -0.44, 2.31, -3.26], ["Zn", -0.41, -3.27, 2.33]], "-1, not settled": [["S", 0.93, 1.13, -1.93], ["S", -1.94, 1.15, 0.9], ["S", 0.97, -2.08, 0.96], ["Zn", 1.77, 0.03, 1.76], ["Se", -1.9, -1.73, -1.88], ["Zn", -0.5, 2.42, 2.23], ["Zn", 2.24, 2.43, -0.5], ["S", 0.81, 1.07, 3.62], ["S", 3.62, 1.08, 0.8], ["Zn", -3.3, -0.34, 2.1], ["Zn", 2.11, -0.36, -3.31], ["S", 0.84, 3.76, 0.84], ["Zn", -0.55, -3.27, 2.19], ["Zn", 2.2, -3.27, -0.55], ["Zn", -0.53, 2.34, -3.32], ["Zn", -3.35, 2.35, -0.54]], "-2, not settled": [["S", 0.72, -1.87, 0.7], ["Zn", 1.54, 0.77, 1.52], ["S", 0.37, 1.85, -2.43], ["S", -2.43, 1.86, 0.33], ["Se", -2.28, -0.91, -2.29], ["Zn", -1.1, -2.71, 1.76], ["Zn", 1.78, -2.7, -1.12], ["Zn", -1.06, 3.1, 1.68], ["Zn", 1.71, 3.11, -1.09], ["S", 0.35, 1.9, 3.18], ["S", 3.2, 1.91, 0.32], ["Se", -2.29, -0.98, 2.97], ["Se", 3.0, -0.99, -2.33], ["Zn", -3.71, 0.44, 1.55], ["Zn", 1.55, 0.42, -3.74], ["Se", 2.99, -0.88, 2.98]]}}}, "notes": {"on all the methods": ["Charges from +3 to −3 were calculated, in a supercell of 48 atoms whose images lie 9.5 Å apart. There, at one mean-value k-point, away from Γ, VASP relaxed 102 defect structures with PBEsol, and then, with r²SCAN, the best at each charge that the defect held. A relaxation stops, often at its first step in the second functional, once it is predicted to gain under 4 meV more in the first or 8 meV in the second (16 after its first step), and that gain is counted. One that runs out of steps may have up to 50 meV left. The size correction (after Kumagai and Oba) uses a static permittivity of 8.8. Of the structures in PBEsol, 60 began from random distortions, at charges of +3, +2, +1, 0, −1, −2 and −3. Where PBEsol left other forms near the best there, the lowest few were relaxed in r²SCAN too. Last, 13 in PBEsol began from the best structure of a nearby charge. That stage found no clearly lower state that is counted. Since the first supercell's size can decide between close structures, two more of them, at a charge of −2, were relaxed in r²SCAN in a larger one too. ", "Only the nearest neighbours are listed, so longer bonds may be left out.", "Every value leaves out spin–orbit coupling, which in r²SCAN narrows the host's gap by 0.05 eV (2%).", "The host was relaxed with its symmetry kept. On a coarser k-mesh that both codes took, VASP's gap with the supercell's PAW files differs from our DFT code's in HSE06 by −0.020 eV (−0.7%), and in DD-RSH-CAM by −0.018 eV (−0.5%).", "DD-RSH-CAM's share of exact exchange comes from the electronic permittivity in r²SCAN, and wasn't made self-consistent. Fitted to the screening in the random-phase approximation on r²SCAN's bands, its inverse range is 1.28 Å⁻¹.", "The search can still miss a lower structure. In 91 settled defects of a random sample, twelve further random starting structures at each charge that they held lowered the least energy at some Fermi level by over 0.1 eV in 11, in r²SCAN's first supercell. The median of those falls was 0.4 eV (17% of the gap), and the largest 1.9 eV. Counting unstable charges too, 27 of 424 states fell by over 0.1 eV. This record's values include no such further random structures.", "To scale any error here, 0.1 eV is 3.3% of this crystal's gap in HSE06. The tests and other runs of ours that the methods' notes cite mostly used earlier builds of the programs."], "on r²SCAN": ["Aligned by the mean electrostatic potential, HSE06's valence-band top lies 0.42 eV below r²SCAN's, and its conduction-band bottom 0.22 eV above r²SCAN's, whose gap is 2.40 eV with the supercell's settings. Unless it is said below, a deep level stays put while those edges move, so its depth changes by that edge's shift.", "With r²SCAN, VASP also relaxed the states that are stable or nearly so in a larger supercell, of 96 atoms whose images lie 13.4 Å apart, and corrected them likewise. That changed their energies by −0.08 eV at +3, −0.04 eV at +2, −0.06 eV at +1, −0.06 eV at 0, 0.00 eV at −1 and +0.08 eV at −2. The results include those changes, while the structures and the relaxation that follows a capture are the first cell's. Any other charge takes the change of the nearest one that was repeated. Not all of that is settled.", "The level (+3/+1) takes more than one electron at once, but there the charge +2 lies 0.01 eV higher, so near that a negative U isn't shown.", "At a charge of +3, it has 3 S at 2.10 Å and 1 Se at 2.26 Å, where Zn had 3 S at 2.34 Å and 1 Se at 2.42 Å. At a charge of +1, it has 1 Se at 2.39 Å and 3 S at 2.42 to 2.47 Å, where Zn had 3 S at 2.34 Å and 1 Se at 2.42 Å. At a charge of 0, with one unpaired electron and 56% of the atoms' spin on one P, it has 3 S at 2.36 to 2.46 Å and 1 Se at 2.91 Å, where Zn had 3 S at 2.34 Å and 1 Se at 2.42 Å, and lies 0.7 Å off the site. At a charge of −1, it has 3 S at 2.42 to 2.49 Å and 1 Zn at 2.49 Å, where Zn had 3 S at 2.34 Å and 1 Se at 2.42 Å (of which 1 Se is now 3.19 Å away), and lies 0.8 Å off the site. At a charge of −2, with one unpaired electron and 68% of the atoms' spin on one P, it has 1 S at 2.12 Å and 1 Zn at 2.30 Å, where Zn had 3 S at 2.34 Å and 1 Se at 2.42 Å (of which 1 Se is now 3.36 Å away and 2 S are now 3.08 Å away), and lies 1.4 Å off the site, and one S atom has moved 1.0 Å away from the defect's site.", "At a charge of −3 it or the atoms near it can rearrange, but the best such structure that was found misses being stable by 0.34 eV where it comes nearest: it has 1 S at 2.16 Å and 2 Zn at 2.27 to 2.33 Å, where Zn had 3 S at 2.34 Å and 1 Se at 2.42 Å (of which 1 Se is now 3.41 Å away and 2 S are now 3.16 to 3.53 Å away), and lies 1.8 Å off the site, and one S atom has moved 1.5 Å away from the defect's site.", "These energies put the crystal 8 meV per atom above its competing phases of other formulas, which is within the functional's error, so it is taken as level with them, which narrows the chemical potentials' range or fixes them.", "The atoms then move, by 3.6 amu^½ Å in mass-weighted distance, and give 0.74 eV to phonons, so the emission peaks at 0.98 eV. Of that relaxation, 0.09 eV is the correction for the cell's size, mostly for the ions' polarisation beyond it. The motion and its forces are only those within the cell. By the forces that set off that motion, the phonons' mean energy is 18 meV, and so the Huang–Rhys factor is 41. That makes the band 0.27 eV wide at half its height in the cold, and 0.47 eV at 300 K. The two states' parabolas cross 0.33 eV up, which is the classical barrier to capture without light. Any error in HSE06's gap passes into these energies. Stiff modes rule the phonons' mean energy, so the Huang–Rhys factor is a lower bound. In our tests of an earlier version of this method in GaN, emission peaks were 0.15 to 0.9 eV too low, or 4 to 26% of its gap.", "At a charge of −2 a lower form was found that couldn't be counted, so its energy and levels aren't settled.", "These numbers aren't settled, and are only for information. The charges that came out stable are +3, +1, 0, −1 and −2. With the Fermi level at the valence-band top, the formation energy came out at 7.71 eV at a charge of −2. Counted from the valence-band top, the runs put the level (−1/−2) at 2.68 eV.", "With the Fermi level less than 0.11 eV above the valence-band top its energy is below zero, so it would form until it had pushed the Fermi level back.", "The size correction reaches 2.1 eV in the first supercell, so the energy at a charge of +3 is less sure. HSE06 often makes so wide a gap too narrow, by a few tenths of an eV or, in the widest, by over 2 eV, so levels may lie further from one edge or both than is given, and one just inside the true gap may be missed. The edges' error also passes into the formation energies of charged states, and of those with a shallow or localised carrier.", "The chemical potentials rest on energies at 0 K in r²SCAN, by our DFT code, of the elements, the host and any competing phases, each relaxed within its symmetry and searched for lower magnetic states in small cells. Those phases were picked from lists of known and predicted crystals by earlier calculations and learned potentials' estimates, so one may have been missed. Unmeasured cells that seem to be only the host with a little of the guest weren't counted.", "The formation energy depends only on the difference between the two chemical potentials, and other pairs may give the same."], "on HSE06": ["Our DFT code then relaxed the perfect cell and seven of the defect's structures in HSE06, on the same lattice. The perfect cell's atoms hardly moved. The valence-band top and the gap of 3.03 eV are HSE06's by our DFT code for the crystal's own cell, whose atoms were relaxed likewise, but on a k-mesh and with its symmetry kept. That hardly changed the gap.", "The study in r²SCAN has these doubts. At a charge of −2 a lower form was found that couldn't be counted, so its energy and levels aren't settled. The hybrid started only from its structures, so a level beside a charge of −2 isn't settled here either.", "At each structure's end our DFT code searched for a lower electronic state, with the net spin free. The atoms were held in that search, so it can miss a state that is lower only once they have moved. For the states that count it found none more than 0.03 eV lower.", "With r²SCAN, VASP also relaxed the states that are stable or nearly so in a larger supercell, of 96 atoms whose images lie 13.4 Å apart, and corrected them likewise. That changed their energies by −0.08 eV at +3, −0.04 eV at +2, −0.06 eV at +1, −0.06 eV at 0, 0.00 eV at −1 and +0.08 eV at −2. HSE06 wasn't run in that cell, and its energies at those charges are given the same changes. Any other charge takes the change of the nearest one that was repeated.", "As the Fermi level rises through the gap, the defect's charge seems to go from +3 to +1, then 0, then −1, then −2. (+3/+1) lies 0.73 eV above the valence-band top and 2.30 eV below the conduction-band bottom. It takes more than one electron at once, but there the charge +2 lies 0.04 eV higher, so near that a negative U isn't shown. (+1/0) lies 1.79 eV above the valence-band top and 1.24 eV below the conduction-band bottom. (0/−1) lies 2.38 eV above the valence-band top and 0.66 eV below the conduction-band bottom. (−1/−2) isn't settled, and came out 2.80 eV above the valence-band top and 0.23 eV below the conduction-band bottom.", "Not all of that study's levels are settled.", "At a charge of +3, it has 3 S at 2.08 Å and 1 Se at 2.24 Å, where Zn had 3 S at 2.34 Å and 1 Se at 2.42 Å. At a charge of +1, it has 1 Se at 2.35 Å and 3 S at 2.38 to 2.46 Å, where Zn had 3 S at 2.34 Å and 1 Se at 2.42 Å. At a charge of 0, with one unpaired electron and 52% of the atoms' spin on one P, it has 3 S at 2.34 to 2.44 Å and 1 Se at 2.90 Å, where Zn had 3 S at 2.34 Å and 1 Se at 2.42 Å, and lies 0.7 Å off the site. At a charge of −1, it has 3 S at 2.39 to 2.49 Å and 1 Zn at 2.52 Å, where Zn had 3 S at 2.34 Å and 1 Se at 2.42 Å (of which 1 Se is now 3.14 Å away), and lies 0.8 Å off the site. At a charge of −2, with one unpaired electron and 64% of the atoms' spin on one P, it has 1 S at 2.12 Å and 1 Zn at 2.31 Å, where Zn had 3 S at 2.34 Å and 1 Se at 2.42 Å (of which 1 Se is now 3.31 Å away and 2 S are now 3.05 Å away), and lies 1.5 Å off the site, and one S atom has moved 1.0 Å away from the defect's site.", "At a charge of −3 it can rearrange, but the best such structure that was found misses being stable by 0.33 eV where it comes nearest: it has 1 S at 2.17 Å and 2 Zn at 2.28 to 2.33 Å, where Zn had 3 S at 2.34 Å and 1 Se at 2.42 Å (of which 1 Se is now 3.36 Å away and 2 S are now 3.14 to 3.50 Å away), and lies 1.8 Å off the site, and one S atom has moved 1.5 Å away from the defect's site.", "The defect's own relaxation in HSE06 gained 0.01 eV at +3, 0.02 eV at +2, 0.03 eV at +1, 0.01 eV at 0, 0.02 eV at −1, 0.02 eV at −2 and 0.02 eV at −3.", "At a charge of 0 the defect can capture a hole from the valence-band top, which frees 1.79 eV. The atoms then move, by 3.6 amu^½ Å in mass-weighted distance, and give 0.86 eV to phonons, so the emission peaks at 0.93 eV. Of that relaxation, 0.11 eV is the correction for the cell's size, mostly for the ions' polarisation beyond it. The motion and its forces are only those within the cell. By the forces that set off that motion, the phonons' mean energy is 19 meV, and so the Huang–Rhys factor is 45. That makes the band 0.30 eV wide at half its height in the cold, and 0.51 eV at 300 K. The two states' parabolas cross 0.26 eV up, which is the classical barrier to capture without light. Any error in HSE06's gap passes into these energies. Stiff modes rule the phonons' mean energy, so the Huang–Rhys factor is a lower bound. This hybrid's light, as it's calculated here, wasn't checked against measurement.", "That near the conduction-band bottom, and at so high a charge, (−1/−2) may not lie in the gap at all, given the error of the correction for the cell's size.", "HSE06 often makes so wide a gap too narrow, by a few tenths of an eV or, in the widest, by over 2 eV, so levels may lie further from one edge or both than is given, and one just inside the true gap may be missed."], "on DD-RSH-CAM": ["Our DFT code then relaxed the perfect cell and seven of the defect's structures in DD-RSH-CAM, on the same lattice. The perfect cell's atoms hardly moved. The valence-band top and the gap of 3.71 eV are DD-RSH-CAM's by our DFT code for the crystal's own cell, whose atoms were relaxed likewise, but on a k-mesh and with its symmetry kept. That widened the gap by 0.01 eV. DD-RSH-CAM's share of exact exchange falls from 100% at short range to 18% at long range, which is the inverse of the crystal's electronic permittivity, and is half way between at 0.4 Å.", "The study in r²SCAN has these doubts. At a charge of −2 a lower form was found that couldn't be counted, so its energy and levels aren't settled. The hybrid started only from its structures, so a level beside a charge of −2 isn't settled here either.", "At each structure's end our DFT code searched for a lower electronic state, with the net spin free. The atoms were held in that search, so it can miss a state that is lower only once they have moved. For the states that count it found none more than 0.03 eV lower.", "With r²SCAN, VASP also relaxed the states that are stable or nearly so in a larger supercell, of 96 atoms whose images lie 13.4 Å apart, and corrected them likewise. That changed their energies by −0.08 eV at +3, −0.04 eV at +2, −0.06 eV at +1, −0.06 eV at 0, 0.00 eV at −1 and +0.08 eV at −2. DD-RSH-CAM wasn't run in that cell, and its energies at those charges are given the same changes. Any other charge takes the change of the nearest one that was repeated.", "As the Fermi level rises through the gap, the defect's charge seems to go from +3 to +1, then 0, then −1, then −2. (+3/+1) lies 1.14 eV above the valence-band top and 2.57 eV below the conduction-band bottom. It takes more than one electron at once, but there the charge +2 lies 0.03 eV higher, so near that a negative U isn't shown. (+1/0) lies 2.19 eV above the valence-band top and 1.52 eV below the conduction-band bottom. (0/−1) lies 2.82 eV above the valence-band top and 0.88 eV below the conduction-band bottom. (−1/−2) isn't settled, and came out 3.30 eV above the valence-band top and 0.41 eV below the conduction-band bottom.", "That puts (+3/+1) 2.41 eV, (+1/0) 1.31 eV, (0/−1) 0.64 eV and (−1/−2) 0.36 eV below HSE06's conduction-band bottom. Not all of that study's levels are settled.", "At a charge of +3, it has 3 S at 2.07 Å and 1 Se at 2.23 Å, where Zn had 3 S at 2.34 Å and 1 Se at 2.42 Å. At a charge of +1, it has 1 Se at 2.34 Å and 3 S at 2.36 to 2.43 Å, where Zn had 3 S at 2.34 Å and 1 Se at 2.42 Å. At a charge of 0, with one unpaired electron and 51% of the atoms' spin on one P, it has 3 S at 2.32 to 2.43 Å and 1 Se at 2.89 Å, where Zn had 3 S at 2.34 Å and 1 Se at 2.42 Å, and lies 0.7 Å off the site. At a charge of −1, it has 3 S at 2.37 to 2.51 Å and 1 Zn at 2.58 Å, where Zn had 3 S at 2.34 Å and 1 Se at 2.42 Å (of which 1 Se is now 3.12 Å away), and lies 0.8 Å off the site. At a charge of −2, with one unpaired electron and 64% of the atoms' spin on one P, it has 1 S at 2.12 Å and 1 Zn at 2.34 Å, where Zn had 3 S at 2.34 Å and 1 Se at 2.42 Å (of which 1 Se is now 3.27 Å away and 2 S are now 3.02 Å away), and lies 1.4 Å off the site, and one S atom has moved 1.0 Å away from the defect's site.", "At a charge of −3 it can rearrange, but the best such structure that was found misses being stable by 0.08 eV where it comes nearest: it has 1 S at 2.17 Å and 2 Zn at 2.30 to 2.35 Å, where Zn had 3 S at 2.34 Å and 1 Se at 2.42 Å (of which 1 Se is now 3.32 Å away and 2 S are now 3.11 to 3.46 Å away), and lies 1.8 Å off the site, and one S atom has moved 1.5 Å away from the defect's site.", "The defect's own relaxation in DD-RSH-CAM gained 0.03 eV at +3, 0.05 eV at +2, 0.06 eV at +1, 0.03 eV at 0, 0.06 eV at −1, 0.05 eV at −2 and 0.06 eV at −3.", "At a charge of 0 the defect can capture a hole from the valence-band top, which frees 2.19 eV. The atoms then move, by 3.7 amu^½ Å in mass-weighted distance, and give 0.89 eV to phonons, so the emission peaks at 1.29 eV. Of that relaxation, 0.11 eV is the correction for the cell's size, mostly for the ions' polarisation beyond it. The motion and its forces are only those within the cell. By the forces that set off that motion, the phonons' mean energy is 20 meV, and so the Huang–Rhys factor is 46. That makes the band 0.31 eV wide at half its height in the cold, and 0.52 eV at 300 K. The two states' parabolas cross 0.47 eV up, which is the classical barrier to capture without light. Any error in DD-RSH-CAM's gap passes into these energies. Stiff modes rule the phonons' mean energy, so the Huang–Rhys factor is a lower bound. This hybrid's light, as it's calculated here, wasn't checked against measurement."]}, "run_times": ["HSE06 single point, with a search for lower states, in our DFT code, 2 runs (48 atoms): 46 to 111 s each on 8 vCPUs (AMD EPYC).", "HSE06 relaxation, with a search for lower states, in our DFT code, 8 runs (48 atoms): 55 to 428 s each on 8 vCPUs (AMD EPYC, Intel Xeon).", "HSE06 band edges of the host in our DFT code (8 atoms): 5 s on 16 vCPUs (AMD EPYC).", "HSE06 relaxation of the host's own cell in our DFT code (8 atoms): 12 s on 8 vCPUs (AMD EPYC).", "HSE06 band edges of the host in our DFT code (8 atoms): 9 s on 8 vCPUs (AMD EPYC).", "DD-RSH-CAM single point, with a search for lower states, in our DFT code, 2 runs (48 atoms): 67 to 128 s each on 8 vCPUs (AMD EPYC).", "DD-RSH-CAM relaxation, with a search for lower states, in our DFT code, 8 runs (48 atoms): 63 to 428 s each on 8 vCPUs (AMD EPYC, Intel Xeon).", "DD-RSH-CAM band edges of the host in our DFT code (8 atoms): 8 s on 16 vCPUs (AMD EPYC).", "DD-RSH-CAM relaxation of the host's own cell in our DFT code (8 atoms): 11 s on 8 vCPUs (AMD EPYC).", "DD-RSH-CAM band edges of the host in our DFT code (8 atoms): 12 s on 8 vCPUs (AMD EPYC).", "HSE06 single point of a reference in our DFT code, 2 runs (2 to 4 atoms): 9 to 15 s each on 8 vCPUs (AMD EPYC).", "r²SCAN single point, with a search for lower states, in our DFT code, 6 runs (48 atoms): 29 to 96 s each on 8 vCPUs (AMD EPYC, Intel Xeon).", "r²SCAN single point of a reference in our DFT code, 2 runs (2 to 4 atoms): 4 s each on 8 vCPUs (AMD EPYC).", "G₀W₀ of the host in our DFT code (8 atoms): 8 s on 16 vCPUs (AMD EPYC).", "G₀W₀ of a doped supercell in our DFT code, 3 runs (48 atoms): 58 to 145 s each on 16 vCPUs (AMD EPYC, Intel Xeon)."]}